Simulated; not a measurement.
{"fragment": "Ni(CH2CHCH2)2", "formula": "NiC6H10", "covered_by": "Ni*, 24 in the cell, or 22.9 a nm²", "face": "δ-Ni₂Si(100)", "about": "Part of a network of reactions for the thermal atomic layer deposition of Ni2Si on itself. The slab was cut from the crystal at rev-vdW-DF2's lattice (a = 5.016, b = 3.715, c = 7.040 Å), and is 6.9 Å thick, with its lowest 44% of atoms held and Ni outermost. In rev-vdW-DF2 it had the lowest surface energy, by only 1 to 3%, of 57 endings of 9 low-index faces that aren't polar, each in its smallest cell, at chemical potentials midway between those of the film's equilibria with its two neighbouring solids. In rev-vdW-DF2's tests of this slab with Cl, CO and an adatom, a finer k-mesh than the energies' moved an energy of adsorption by up to 0.007 eV (0.5%), a wider cell (where the site was the same) by 0.009 eV (0.7%), and more held layers by 0.07 eV (5.0%), where the percentages are of those energies' mean size. The film is taken to be this form of the crystal, though it may grow in another, or be amorphous.", "method": "Plane-wave PAW DFT in our DFT code. rev-vdW-DF2 made the structures and vibrations, from starts that learned potentials proposed, and r²SCAN+rVV10, optB88-vdW and RPBE are single points on those structures. optB88-vdW is close kin to rev-vdW-DF2, so their agreement shows little. RPBE has no dispersion, so it binds large fragments too weakly, to the slab and to each other. A star marks what is adsorbed. Energies are electronic, with no zero-point energy unless they say so. PET-MAD ran with D3 dispersion. The slab is Ni48Si24, with its lowest 32 atoms held, in a cell of 1.05 nm² by 25 Å, with a dipole correction. Its k-mesh is 2×2 shifted for structures and 3×3 for energies, which are extrapolated from a Gaussian smearing of 0.2 eV. Each energy had a search for lower electronic states. rev-vdW-DF2's also tested for a magnet, and the other methods have spin only where it found one. In a bond or a structure the slab's atoms are marked (s) and the layer's (l), and z is from the slab's highest atom under the layer alone. Atoms count as bonded within 1.22 times the sum of their covalent radii plus 0.1 Å, and hollows of different stacking aren't told apart. Wavenumbers are with the slab held still, so by the reduced mass the stretch of a bond to one of its atoms is too low, by up to about half where that atom is much the lighter. The layer is held still too, so the stretch of a heavy atom's bond to one of its light atoms can be several times too low. The layer serves as the surface. Its atoms stay near their places in the lowest arrangement found in which all touch the slab, and none of the slab's moves by over about 1.8 Å. Each energy is taken against that layer alone. Whatever the equation names is added to the whole layer. Whether such a layer would form, or last at a process's temperature, isn't tested here.", "the_layer_alone_in_rev-vdW-DF2": {"copies_by_their_bonds": {"Ni to 1 Ni": 8, "Ni to 3 Ni and 2 Si": 4, "Ni to 3 Ni": 4, "Ni to 1 Ni and 1 Si": 4, "Ni to 4 Ni and 1 Si": 4}, "contacts_of_bonding_length_between_copies": {"Ni–Ni": 72}}, "known_errors": ["Against 9 binding energies of H, O and small molecules on Ru, Rh and Ir, derived from measurements, the mean absolute error was 0.33 eV (29% of the mean size) in rev-vdW-DF2, 0.49 (43%) in r²SCAN+rVV10, 0.33 (29%) in optB88-vdW and 0.29 (25%) in RPBE. In rev-vdW-DF2, all of them were too strong. RPBE's error is mostly that of NH₃ and two alkanes, which it binds too weakly or not at all. In rev-vdW-DF2, 7 differences between them of over 0.2 eV (0.61 on average) were 25% off, and 100% had the right sign. So rev-vdW-DF2 missed our pass mark (0.2 eV and 25%, with differences under 50% off and 85% right in sign). Trends between faces are barely tested. No measured case had a halogen, a precursor or a large ligand, or was on Mo or a compound.", "In all 26 whole reactions that were checked against tabulated enthalpies (of metal halides, carbonyls and RuO₄), all four methods put the way from the gaseous precursor to the film too far uphill, by a mean 1.6 to 1.9 eV a molecule (47% to 57% of the mean size). Their spread doesn't show this error, and how it's shared among the steps is unknown.", "That check is of clean faces. Among spectators only two values were checked, water's binding among O on Ru and CO's barrier to burning among O on Rh (with 0.44 of a layer, against the measured 0.5), and the mean absolute error was 0.18 eV (20% of the mean size) in rev-vdW-DF2, 0.33 (37%) in r²SCAN+rVV10, 0.18 (21%) in optB88-vdW and 0.27 (30%) in RPBE. These are too few for a pass.", "A lower arrangement may exist. A fragment that is no step's reactant has seldom had such a start.", "Of 161 random states and tops on covered faces, a search twice as long from another seed found one lower by over 0.1 eV for 29 (18%), by 1.12 eV at most, and only a higher one for 25. It found one for 1 of the 2 that had none.", "In 14 random cases with no spin in the narrower cells, VASP's r²SCAN+rVV10 gave the saddles' heights over their two ends within 0.008 eV of this program's on average (1.0% of their mean size), and 0.04 eV at worst."], "search": "The learned potential PET-MAD relaxed 112 starts, and then 96 changes to the lowest. The starts brought the free molecule down onto the layer, and as that could bond its centre to the surface, 72 more were docked. Another learned potential relaxed the lowest again, with more starts. DFT relaxed 6 of the proposed structures.", "reaction": "Ni(CH2CHCH2)2(g) → Ni(CH2CHCH2)2*", "its_energy_eV": {"covered": {"rev-vdW-DF2": -3.64, "r²SCAN+rVV10": -3.77, "optB88-vdW": -3.63, "RPBE": -1.82, "range": "1.95 eV, 61% of their mean size (0.14 eV without RPBE)", "signs": "agree"}, "clean": {"rev-vdW-DF2": -3.05, "r²SCAN+rVV10": -3.36, "optB88-vdW": -2.93, "RPBE": -1.37}}, "rise_from_the_clean_face_eV": {"rev-vdW-DF2": -0.59, "r²SCAN+rVV10": -0.4, "optB88-vdW": -0.71, "RPBE": -0.45, "range": "0.31 eV, 58% of their mean size (0.31 eV without RPBE)", "signs": "agree"}, "in_rev-vdW-DF2": {"bonded": "Ni to 6 Ni; C to 1 Ni (×5); C to 2 Ni", "bonded_on_the_clean_face": "Ni to 3 Ni and 2 Si; C to 1 Ni (×4); C to 2 Ni; H to 1 Ni", "bonds_to_the_slab_Å": {"Ni1–Ni(l)": [2.37, 2.4, 2.4, 2.44, 2.49, 2.61], "C2–Ni(l)": [1.95], "C5–Ni(l)": [2.16, 2.26], "C7–Ni(l)": [2.11], "C10–Ni(l)": [2.0], "C13–Ni(l)": [2.07], "C15–Ni(l)": [1.98]}, "own_bonds_Å": {"C2–C5": 1.43, "Ni1–C7": 2.09, "C5–C7": 1.47, "C10–C13": 1.4, "Ni1–C15": 2.28, "C13–C15": 1.47}, "bader_charge_e": -0.4, "bader_charges_e": {"Ni1": 0.21, "C2": -0.14, "C5": -0.12, "C7": -0.22, "C10": -0.13, "C13": -0.08, "C15": -0.19}, "work_function_eV": {"the_layer_alone": 4.95, "with_it": 4.22}, "moment_of_the_cell_μB": {"the_layer_alone": 10.81, "with_it": 8.44}, "wavenumbers_cm-1": "68 88 106 113 136 154 166 191 202 298 326 362 374 393 422 447 456 571 623 651 676 822 836 864 885 898 919 948 949 978 1025 1150 1173 1187 1220 1318 1346 1387 1392 1431 1469 2791 2869 2950 2989 2994 2999 3031 3049 3069 3123", "structure_Å": "Ni1 0.00 0.00 2.86; C2 3.61 1.39 4.35; H3 2.99 2.27 4.56; H4 4.62 1.45 4.77; C5 2.98 0.11 4.24; H6 3.60 -0.77 4.46; C7 1.53 -0.09 4.29; H8 1.01 0.84 4.61; H9 1.23 -0.96 4.88; C10 -4.10 -1.35 4.38; H11 -4.52 -2.29 4.75; H12 -4.65 -0.44 4.64; C13 -2.73 -1.25 4.12; H14 -2.12 -2.17 4.17; C15 -1.99 0.00 3.97; H16 -2.53 0.90 4.31; H17 -1.01 -0.04 4.50; Ni(l) -0.10 -0.08 0.47; Ni(l) 1.60 1.43 1.38; Ni(l) -0.62 2.04 1.68; Ni(l) 2.22 -0.69 2.39; Ni(l) -2.22 0.39 2.04; Ni(l) 0.51 -2.16 1.74; Ni(l) 3.80 1.18 2.42; Ni(l) -3.87 -1.40 2.39"}, "doubts": ["Some of these results are doubtful; see the notes after them."], "notes_on_the_results": {"doubts": ["Ni(CH2CHCH2)2* has a moment in r²SCAN+rVV10 that differs from rev-vdW-DF2's by over 2 μB, so that energy may include the slab's own magnetism.", "In rev-vdW-DF2 2 of 6 starts of Ni(CH2CHCH2)2* didn't stay as they were. The lowest of those became Ni(CH2CHCH2)* + CH2CHCH2*, 0.10 eV below the given state, which may be short-lived.", "The layer alone has a moment in r²SCAN+rVV10 that differs from rev-vdW-DF2's by over 2 μB, so that energy may include the slab's own magnetism."]}, "run_times": ["a search for a fragment's layers with the learned potential PET-MAD (97 atoms): 2,556 s on 16 vCPUs (AMD EPYC).", "anneals by molecular dynamics, and relaxations with a learned potential, and not DFT (96 atoms): 114 s on one shared H100.", "relaxations with a learned potential, and not DFT, 2 runs (96 to 113 atoms): 1 to 44 s each on one shared H100.", "rev-vdW-DF2 relaxation of a slab in our DFT code, 11 runs (96 to 113 atoms): 242 to 1,181 s each on 16 vCPUs (AMD EPYC, Intel Xeon).", "rev-vdW-DF2 single point on a slab in our DFT code, with a search for lower electronic states, 3 runs (96 atoms): 377 to 910 s each on 16 vCPUs (AMD EPYC, Intel Xeon).", "a search for a fragment's poses with the learned potential PET-MAD (113 atoms): 1,697 s on 16 vCPUs (AMD EPYC).", "r²SCAN+rVV10 single point on a slab in our DFT code, with a search for lower electronic states (96 atoms): 1,243 s on 16 vCPUs (Intel Xeon).", "optB88-vdW single point on a slab in our DFT code, with a search for lower electronic states (96 atoms): 943 s on 16 vCPUs (Intel Xeon).", "RPBE single point on a slab in our DFT code, with a search for lower electronic states (96 atoms): 274 s on 16 vCPUs (AMD EPYC).", "rev-vdW-DF2 single point on a slab in our DFT code, with a search for lower electronic states, 2 runs (113 atoms): 190 to 213 s each on 32 vCPUs (AMD EPYC, Intel Xeon).", "rev-vdW-DF2 force constants of an adsorbate by finite differences in our DFT code, 3 runs (113 atoms): 1,480 to 3,687 s each on 16 vCPUs (Intel Xeon).", "r²SCAN+rVV10 single point on a slab in our DFT code, with a search for lower electronic states (113 atoms): 1,053 s on 32 vCPUs (AMD EPYC).", "optB88-vdW single point on a slab in our DFT code, with a search for lower electronic states (113 atoms): 158 s on 32 vCPUs (AMD EPYC).", "RPBE single point on a slab in our DFT code, with a search for lower electronic states (113 atoms): 160 s on 32 vCPUs (AMD EPYC)."]}